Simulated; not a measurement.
{"formula": "Zr3TiO8", "space_group": "I-42m", "property": "dielectric response", "method": {"name": "r²SCAN perturbation theory, at 0 K", "program": "dft", "known_error": "In our tests against measurements, in r²SCAN, electronic permittivities over 5, in transition metals' compounds, were typically 16% too high (12 crystals), and static ones from 20 to 40 were 16% off (20, mostly measured at room temperature)."}, "notes": ["The indices and the reflectance, at normal incidence, hold well below the gap and above the vibrations, and the polarisability is by Clausius and Mossotti's relation. A single permittivity is a mean over directions, and the single index and the reflectance follow from the mean electronic permittivity. The principal indices are listed lowest first, and the birefringence is their spread.", "Tensors have x along a and y in the plane of a and b, and a Born tensor is that of the atom at its site's listed position, with a row for each direction of the field. An element's sites are numbered in the structure's order.", "The listed frequencies are harmonic, at Γ and transverse, with each degenerate set given once. Stability away from Γ wasn't calculated.", "The remaining notes are on the crystal's structure and ground state.", "In a wide-gap oxide of Ti, V, Nb, Ta, Mo or W, the gap in r²SCAN is typically 0 to 15% below the measured edge of absorption, by our tests."], "caution": "Some of these results are doubtful; see the notes after them.", "structure": {"cell": {"a": 5.041, "c": 10.462}, "sites": [["Zr", "2a", 0, 0, 0], ["Zr", "4d", 0, 0.5, 0.25], ["Ti", "2b", 0, 0, 0.5], ["O", "8i", 0.2073, 0.2073, 0.1572], ["O", "8i", 0.2222, 0.2222, 0.4085]], "relaxed_in": "r²SCAN", "starting_structure": "a calculated one from the Materials Project"}, "values": {"static_permittivity": 38.4, "electronic_permittivity": 5.25, "ionic_permittivity": 33.2, "refractive_index": 2.29, "principal_refractive_indices": [2.196, 2.338, 2.338], "birefringence": 0.142, "reflectance_below_the_gap": 0.154, "electronic_polarisability_Å3_per_formula_unit": 18.6, "static_permittivity_tensor": [[48.6, 0, 0], [0, 48.6, 0], [0, 0, 18.1]], "electronic_permittivity_tensor": [[5.47, 0, 0], [0, 5.47, 0], [0, 0, 4.82]], "born_charges_e": [{"site": "Zr1", "mean": 5.6, "tensor": [[5.73, 0, 0], [0, 5.73, 0], [0, 0, 5.35]]}, {"site": "Zr2", "mean": 5.51, "tensor": [[5.84, 0.3, 0], [-0.3, 5.84, 0], [0, 0, 4.86]]}, {"site": "Ti", "mean": 4.91, "tensor": [[5.33, 0, 0], [0, 5.33, 0], [0, 0, 4.06]]}, {"site": "O1", "mean": -2.76, "tensor": [[-2.89, 0.91, -0.37], [0.91, -2.89, -0.37], [-0.4, -0.4, -2.49]]}, {"site": "O2", "mean": -2.63, "tensor": [[-2.79, -0.95, 0.41], [-0.95, -2.79, 0.41], [0.36, 0.36, -2.29]]}], "infrared_active_frequencies_cm-1": [103, 148, 165, 233, 242, 260, 298, 382, 428, 460, 489, 522, 529, 680, 683], "permittivity_that_each_adds": [18.8, 0.24, 2.2, 1.81, 0.38, 2.31, 0.87, 2.09, 0.14, 1.37, 0.04, 2.66, 0.11, 0.03, 0.08], "other_optical_frequencies_cm-1": [108, 168, 287, 307, 320, 592, 647, 710, 747], "highest_polar_longitudinal_frequency_cm-1": 799}, "ground_state": {"method": "r²SCAN", "program": "dft", "energy_above_hull_meV_per_atom": 22, "magnetic_order": "none"}, "notes_on_the_results": {"notes": ["The k-mesh may be coarse for the vibrations. It wasn't refined further, since a small error in their forces would change the static permittivity by under 4%.", "Of the 33.2 that the ions add to the mean permittivity, 18.8 comes from the vibration at 103 cm⁻¹ (kinetic energy 68% O and 32% Zr) and 2.66 from that at 522 cm⁻¹ (77% O and 18% Ti). The polar vibrations' mean frequency, weighted by what each adds and taken over inverse squares, is 129 cm⁻¹.", "The lowest optical vibration's kinetic energy is 68% O and 32% Zr, and the highest one's 100% O.", "In this method a strain lowers the structure's energy, so it is mechanically unstable, and these values are for it undistorted."]}, "run_times": {"this_property": ["r²SCAN DFPT Γ-point phonons, permittivity and Born charges with their ground state (12 atoms, 75 k-points, further k-points of its own for the field's response): 16 s on 16 vCPUs (Intel Xeon)."]}}